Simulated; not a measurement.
{"formula": "IrSi3P3", "space_group": "P2_1", "property": "Mössbauer parameters", "of": {"nucleus": "193Ir"}, "method": {"name": "r²SCAN", "program": "dft", "known_error": "These runs use's own PAW data, which differ from the ground state's."}, "notes": ["Spin–orbit coupling is left out, which can move the gradients at and beside Ir. In our tests it moved some heavy elements' by next to nothing, and Bi's in Bi₂Se₃ by over half.", "Where the asymmetry is near 1, the signs and Vzz's axis say little.", "The line was fitted to shifts from −2.26 to +0.26 mm/s, so one outside that range may be further off.", "The remaining notes are on the crystal's structure and ground state.", "The gap in r²SCAN is typically 20 to 30% too narrow, by our tests."], "caution": "The crystal's structure or ground state is in some doubt; see the notes after the results.", "values": {"sites": {"Ir1": {"isomer_shift_mm_per_s": 0.36, "quadrupole_splitting_mm_per_s": 1.38, "Vzz_1e21_V_per_m2": 8.82, "asymmetry": 0.33, "Vzz_axis": "at 48° to its shortest bond (to Si)"}, "Ir2": {"isomer_shift_mm_per_s": 0.31, "quadrupole_splitting_mm_per_s": -1.35, "Vzz_1e21_V_per_m2": -7.74, "asymmetry": 0.91, "Vzz_axis": "at 58° to its shortest bond (to Si)"}}, "mean_isomer_shift_mm_per_s": 0.33}, "structure": {"cell": {"a": 6.078, "b": 5.884, "c": 13.041, "beta": 90.04}, "sites": [["Ir", "2a", 0.0154, 0, 0.12], ["Ir", "2a", 0.4861, 0.9276, 0.6205], ["Si", "2a", 0.0295, 0.8787, 0.8272], ["Si", "2a", 0.1245, 0.8687, 0.5724], ["Si", "2a", 0.13, 0.8931, 0.2852], ["Si", "2a", 0.34, 0.4292, 0.8185], ["Si", "2a", 0.4161, 0.3021, 0.5489], ["Si", "2a", 0.438, 0.4614, 0.0707], ["P", "2a", 0.0596, 0.4788, 0.5705], ["P", "2a", 0.0955, 0.6177, 0.0523], ["P", "2a", 0.1445, 0.5071, 0.3191], ["P", "2a", 0.3681, 0.0424, 0.7883], ["P", "2a", 0.3866, 0.0744, 0.0729], ["P", "2a", 0.4718, 0.0408, 0.3254]], "relaxed_in": "r²SCAN", "starting_structure": "a guess, made by putting other elements into another crystal's structure, and relaxing or resizing it with learned potentials"}, "ground_state": {"method": "r²SCAN", "program": "dft", "energy_above_hull_meV_per_atom": 31, "magnetic_order": "none"}, "notes_on_the_results": {"notes": ["The parameters are for atoms at rest. Velocities are for the γ ray of 73 keV. The splitting has the sign of eQVzz, for the ground level's tabulated quadrupole moment Q of +751 mb (Stone, IAEA, INDC(NDS)-0833, 2021). A site's number counts its element's sites in the structure's order.", "By Löwdin's projections in the DFT code, Ir1's d orbitals hold 8.07 electrons, and dxy + dx²−y² − (dxz + dyz)/2 − dz² is +0.10, with z along the axis of Vzz; Ir2's d orbitals hold 8.08 electrons, and dxy + dx²−y² − (dxz + dyz)/2 − dz² is −0.10, with z along the axis of Vzz. These counts move charge from anions to cations, so they compare only between sites with like neighbours, and to about 0.03 electron. A positive imbalance makes Vzz more positive, but uneven p orbitals, which aren't counted, often outweigh it.", "The isomer shift is against Ir metal, from the density at the nucleus by a straight line that is fitted to the measured shifts of 7 sites. So few sites make the known error itself unsure, and five of them are complex ions, which we calculated in salts of our own choice.", "The remaining notes are on the crystal's structure and ground state.", "The crystal lies 31 meV per atom above another structure of this formula, one from our own calculations in space group Cm."]}, "run_times": {"this_property": ["r²SCAN single point with electric field gradients (28 atoms, 100 k-points): 79 s on 4 vCPUs (Intel Xeon).", "r²SCAN single point (28 atoms, 100 k-points): 26 s on 16 vCPUs (AMD EPYC).", "Together these used 12 vCPU-minutes."]}}